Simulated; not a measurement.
{"formula": "Sc2WO6", "space_group": "P4_2/mnm", "property": "surface energy and band edges", "of": {"face": "(1 0 0)", "termination": "O, with 2 O at 0.11 Å beneath it as cut"}, "method": {"name": "r²SCAN on a slab, with HSE06 for the band edges that are marked so", "program": "dft", "known_error": "In our tests on ten faces, ionisation energies were on average 0.4 eV off in HSE06 and 0.8 in r²SCAN, and up to 1.1 and 1.7 too low (MgO), and seven faces' affinities 0.3 and 0.4 eV off on average, and up to 0.9 and 1.2; the surface energy is untested."}, "notes": ["The cut breaks 9.0 Sc–O (2.09 Å) and 4.5 W–O (1.93 Å) bonds per nm², for the two new faces together.", "The slab is bare and stoichiometric. A learned potential (PET-OMat) chose its cut and starting positions, from which r²SCAN relaxed it, with its middle held. A reconstruction may have been missed.", "The remaining notes are on the crystal's structure and ground state.", "The gap in r²SCAN is typically 20 to 30% too narrow, by our tests.", "With spin–orbit coupling a gap in r²SCAN is usually too narrow, so it needn't be nearer the real one than the gap without."], "values": {"surface_energy_J_per_m2": 1.14, "ionisation_energy_eV": 7.85, "electron_affinity_eV": 4.94, "ionisation_energy_hse06_eV": 8.64, "electron_affinity_hse06_eV": 4.68, "gap_at_face_eV": 2.91, "tensile_surface_stress_averaged_over_directions_N_per_m": 0.1, "outer_atoms_move_out_from_slab_middle_A": {"O": 0.04}}, "structure": {"cell": {"a": 4.755, "c": 9.333}, "sites": [["Sc", "4e", 0, 0, 0.3336], ["W", "2a", 0, 0, 0], ["O", "4f", 0.2875, 0.2875, 0], ["O", "8j", 0.3102, 0.3102, 0.347]], "relaxed_in": "r²SCAN", "starting_structure": "a calculated one from the Alexandria database", "slab": {"atoms": 90, "thickness_A": 23.8, "surface_cell": {"a": 4.75, "b": 9.33, "gamma": 90.0}}}, "ground_state": {"method": "r²SCAN", "program": "dft", "energy_above_hull_meV_per_atom": 9, "magnetic_order": "none"}, "notes_on_the_results": {"notes": ["The values leave out spin–orbit coupling, which takes the crystal's gap from 2.91 to 2.81 eV, and can move both band edges.", "The remaining notes are on the crystal's structure and ground state.", "The crystal lies 9 meV per atom above another structure of this formula, one built by analogy with a form of Sc₂TeO₆, in space group P321."]}, "run_times": {"this_property": ["The learned potential PET-OMat, first guess at the structure, which DFT may not use (18 atoms): 7 s on 4 vCPUs (AMD EPYC).", "The learned potential PET-OMat, screening and relaxations of candidate slabs, 3 runs (at most 128 atoms): from 54 s (1 face) to 8.2 min (13 faces) on 16 vCPUs (AMD EPYC), summing to 12 min.", "r²SCAN relaxation in a fixed cell, 8 runs (cell with vacuum): from 8 s (36 atoms, 16 k-points, 6 steps) to 64 s (90 atoms, 8 k-points, 7 steps) on 16 vCPUs, summing to 4.5 min.", "r²SCAN single point, 7 runs (cell with vacuum): from 10 s (54 atoms, 25 k-points) to 43 s (90 atoms, 15 k-points) on 16 vCPUs, summing to 2.7 min.", "r²SCAN single point, 8 runs: from 6 s (18 atoms, 75 k-points) to 40 s (72 atoms, 4 k-points, cell with vacuum) on 4 vCPUs (AMD EPYC), summing to 2.8 min.", "r²SCAN single point with band energies, 4 runs (cell with vacuum): from 18 s (54 atoms, 25 k-points, bands at 17 k-points) to 76 s (90 atoms, 15 k-points, bands at 18 k-points) on 16 vCPUs (AMD EPYC), summing to 3.5 min.", "r²SCAN single point with band energies (18 atoms, 75 k-points, bands at 1 k-point): 6 s on 4 vCPUs (AMD EPYC).", "HSE06 single point with band energies (18 atoms, 75 k-points, bands at 3 k-points): 21 s on 16 vCPUs (AMD EPYC).", "HSE06 single point, 4 runs (cell with vacuum): from 63 s (36 atoms, 9 k-points) to 19 min (72 atoms, 4 k-points) on 16 vCPUs (AMD EPYC), summing to 46 min.", "Together these used 19 vCPU-hours.", "These runs were for 4 cuts of its faces together."]}}